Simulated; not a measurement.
{"formula": "RbLiNpBr6", "space_group": "P-31c", "property": "magnetic ground state among collinear orders", "method": {"name": "r²SCAN+rVV10", "program": "dft", "known_error": "On compounds of Ce, Yb and the actinides in our tests, it told rightly whether a magnet has a net moment or is an antiferromagnet in 29 of 41, and gave moments to 30 of 43 that have no magnetic order."}, "notes": ["The moments are spins alone, and a site's is that within a sphere whose radius is about 0.4 of its atom's shortest bond.", "The values with spin–orbit coupling rest on a further run, with no atom moved and the spins started along c. All the others leave it out. A small change in an actinide's spin doesn't show that the coupling matters little.", "A partly filled 5f shell has several states in r²SCAN, and a calculation can end in one that is up to 0.1 eV per atom above the lowest, with another gap and another ranking of the magnetic orders.", "The moments on neptunium are the spins alone, without the orbital moment, which opposes the spin and is usually as large or larger. The real moments on neptunium, and their order, may be quite different, or they may vanish.", "r²SCAN puts the filled 5f levels of neptunium too high and the empty ones too low, so the real gap may be much wider than r²SCAN's, as it was by 1.5 to 2 eV in our tests of three dioxides.", "With spin–orbit coupling a gap in r²SCAN+rVV10 is usually too narrow, so it needn't be nearer the real one than the gap without."], "caution": "Some of these results are doubtful; see the notes after them.", "values": {"magnetic_order": "antiferromagnetic", "kind_of_order_is_decided_in_this_method": false, "net_moment_μB_per_formula_unit": 0.0, "site_moments_μB": {"Np": [2.97, -2.97]}, "with_spin_orbit": {"sizes_of_spin_moments_μB": {"Np": 2.82}}, "without_it_on_the_same_k_points": {"sizes_of_spin_moments_μB": {"Np": 2.97}}, "list_of_orders": [{"order": "the ground state's order (spins opposed in 2/3 of the Np–Np pairs at 7.05 Å and half at 8.52 Å)", "energy_meV_per_magnetic_atom": -172}, {"order": "spins opposed in 2/3 of the Np–Np pairs at 7.05 Å and 2/3 at 8.52 Å", "energy_meV_per_magnetic_atom": -0.4}, {"order": "spins opposed in 2/3 of the Np–Np pairs at 7.05 Å and 1/3 at 8.52 Å", "energy_meV_per_magnetic_atom": -0.3}, {"order": "spins opposed in none of the Np–Np pairs at 7.05 Å and half at 8.52 Å", "energy_meV_per_magnetic_atom": -0.3}, {"order": "parallel spins", "energy_meV_per_magnetic_atom": 0}]}, "structure": {"cell": {"a": 7.074, "c": 14.901}, "sites": [["Rb", "2b", 0, 0, 0], ["Li", "2c", "1/3", "2/3", 0.25], ["Np", "2d", "2/3", "1/3", 0.25], ["Br", "12i", -0.003, 0.3656, 0.6434]], "relaxed_in": "r²SCAN+rVV10", "starting_structure": "a calculated one from the Alexandria database"}, "ground_state": {"method": "r²SCAN+rVV10", "program": "dft", "energy_above_hull_meV_per_atom": 34}, "notes_on_the_results": {"notes": ["By their coarse meshes of k-points, the list's energies can be several meV off.", "The magnetic order is undecided, since the states that were compared may fill their orbitals differently. The values are for the one that ends lowest. Spins are opposed in 2/3 of the Np–Np pairs at 7.07 Å and in half at 8.50 Å. The spins form (101) layers 0.9 to 4.7 Å apart, two up and two down. With its spins parallel, the net moment is 3.00 μB per formula unit, which counts the spin outside the spheres too.", "This is the lowest state found from eight collinear starts. The list's distances and energies, per Np, are from rougher runs with fewer k-points, on the structure relaxed from parallel spins. With the two compared states relaxed and with the full k-points, this state lies 177 meV per Np below parallel spins. The list leaves out further states, from 0.0 up.", "The starting structure's symmetry leaves electrons in a partly filled degenerate level, which this order's lower symmetry splits. Parallel spins weren't found with it split alike, so the difference between the two isn't a coupling of spins alone.", "Spin–orbit coupling, which the search of orders leaves out, splits an f shell's levels by itself, so the real crystal may gain nothing by distorting.", "The ground state's band edges weren't searched for again with spin–orbit coupling, so its gap with that may be too wide."]}}